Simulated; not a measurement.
{"formula": "Ba3Si4P6", "space_group": "P2_1/m", "property": "Bader charges", "method": {"name": "r²SCAN, with Bader's analysis of the density", "program": "our DFT code", "known_error": "In our tests on over 100 crystals, our DFT code's and VASP's mean charges of an element differed by 0.01 e in the median, and by about 0.3 e at most, in perchlorates, where our DFT code's match a calculation with all the electrons."}, "notes": ["Sites are numbered by element in the order of the structure's list, and are given only where an element's atoms differ by 0.05 e or more.", "A Bader charge is not an oxidation state: in a salt it's usually smaller, and in an alloy it also counts how the atoms share the space.", "Our own script averages the atoms' charges, and gives any maximum of the density on a bond between two like atoms of a non-metal or metalloid to those atoms."], "values": {"mean_charges_e": {"Ba": 1.4, "Si": 1.5, "P": -1.7}, "charges_of_unlike_sites_e": {"Si1": 1.99, "Si2": 1.98, "Si3": 1.02, "P1": -1.7, "P2": -1.63, "P3": -1.72, "P4": -1.72}, "mean_basin_volumes_Å3": {"Ba": 26.7, "Si": 12.2, "P": 31.3}}, "structure": {"cell": {"a": 7.549, "b": 7.334, "c": 11.596, "beta": 99.35}, "sites": [["Ba", "2e", 0.0016, 0.25, 0.0065], ["Ba", "2e", 0.4123, 0.25, 0.6478], ["Ba", "2e", 0.9084, 0.25, 0.6373], ["Si", "2e", 0.3229, 0.25, 0.2974], ["Si", "2e", 0.8261, 0.25, 0.2973], ["Si", "4f", 0.4773, 0.5786, 0.9098], ["P", "2e", 0.1035, 0.25, 0.4129], ["P", "2e", 0.6032, 0.25, 0.4133], ["P", "4f", 0.2025, 0.5021, 0.8177], ["P", "4f", 0.2938, 0.0023, 0.1823]], "relaxed_in": "r²SCAN", "starting_structure": "a measured one from the Crystallography Open Database"}, "ground_state": {"method": "r²SCAN", "program": "our DFT code", "energy_above_hull_meV_per_atom": 0, "magnetic_order": "none"}, "notes_on_the_results": {"notes": ["The remaining notes are on the crystal's structure and ground state.", "At its size, the gap in r²SCAN is typically 20 to 40% too narrow, by our tests, and can be under half the real one."]}, "run_times": {"this_property": ["Our DFT code, r²SCAN single point with Bader charges (26 atoms, 60 k-points): 13 s on 16 vCPUs (AMD EPYC)."]}}